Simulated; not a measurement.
{"formula": "Y2O3", "space_group": "Ia-3", "property": "large polarons", "method": {"name": "r²SCAN, by Fröhlich's model and Feynman's solution of it, from the band masses, the Born charges and the vibrations at Γ", "program": "our DFT code", "known_error": "In our tests on six simple semiconductors and halides, the electrons' coupling lay within 20% of the value that follows from measurements in five (listed by Devreese, arXiv:cond-mat/0004497) and was half of it in CuCl (whose measured phonon we took from memory), and holes, edges of d or f bands and compounds of Pb, Bi or Po weren't tested."}, "notes": ["Masses are in electron masses, at the polar phonons' energy from each band edge, and α is the Fröhlich coupling. The model leaves out short-range forces, which can trap a carrier whatever its α.", "Here k is in the reciprocal vectors of the cell that is given.", "The remaining notes are on the crystal's structure and ground state.", "The gap in r²SCAN is typically 20 to 30% too narrow, by our tests."], "caution": "The crystal's structure or ground state is in some doubt; see the notes after the results.", "values": {"electron_frohlich_coupling": 1.93, "electron_polaron_binding_meV": 145, "electron_polaron_mass_m_e": 0.81, "hole_frohlich_coupling": 5.88, "hole_polaron_binding_meV": null, "hole_polaron_mass_m_e": null, "mean_longitudinal_polar_phonon_meV": 73}, "structure": {"cell": {"a": 10.61}, "sites": [["Y", "8a", 0, 0, 0], ["Y", "24d", 0.2825, 0, 0.25], ["O", "48e", 0.0983, 0.1408, 0.6299]], "relaxed_in": "r²SCAN", "starting_structure": "a measured one from the Crystallography Open Database"}, "ground_state": {"method": "r²SCAN", "program": "our DFT code", "energy_above_hull_meV_per_atom": 0, "magnetic_order": "none"}, "notes_on_the_results": {"notes": ["ε∞ is 3.75 and ε₀ is 12.8, and 1/ε∞ − 1/ε₀, as a mean over directions, is 0.188. The longitudinal polar modes that screen most lie at about 72 meV.", "Electrons, at Γ: the conductivity mass is 0.56, and α uses ⟨√m⟩² = 0.56. Summed over the polar modes, α is 1.93, and with a mean phonon of 73 meV the length √(ħ/2mω) is 9.6 Å. The polaron is bound by 145 meV, and its mass is 0.81.", "Holes, at a point near k = (0.53, 0, 0): the conductivity mass is 3.5, and α uses ⟨√m⟩² = 5.2, over 2 bands. Summed over the polar modes, α is 5.88, and with a mean phonon of 73 meV the length √(ħ/2mω) is 3.2 Å. The polaron is bound by 479 meV, and its mass is 100. With the band's anisotropy, the coupling is taken to add to the polaron's mass as α = 7.88 would in a round band. The bands' mixing, which is left out, would make the polaron heavier. By direction and band, the masses run from about 1.3 to 14 or more, so one mass stands for them only roughly. The polaron's binding and mass count as no value, since so strongly coupled a carrier may well trap itself and hop, which a large polaron's model doesn't describe. At Γ the valence bands are within 0.04 eV of this edge, which a parabola with that conductivity mass wouldn't be, so the holes' values are rough.", "The remaining notes are on the crystal's structure and ground state.", "Only estimates put some other structures of this formula higher, so one may still be lower. They rest partly on a stored DFT result in ABINIT's r²SCAN, shifted by a fit to the scale of our DFT code's r²SCAN, and partly on structures that a learned potential relaxed, and DFT didn't."]}, "run_times": {"this_property": ["Our DFT code, r²SCAN DFPT Γ-point phonons, permittivity and Born charges with their ground state (40 atoms, 3×3×3 k-mesh): 8.2 min on 16 vCPUs (AMD EPYC).", "Our DFT code, r²SCAN single point with band energies, 2 runs (40 atoms, 3×3×3 k-mesh): 19 s (bands at 56 k-points) and 29 s (bands at 99 k-points) on 16 vCPUs (AMD EPYC).", "Our DFT code, r²SCAN single point with band energies (40 atoms, 3×3×3 k-mesh, bands at 1 k-point): 10 s on 4 vCPUs (AMD EPYC).", "Together these used 2.4 vCPU-hours."]}}